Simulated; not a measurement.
{"formula": "FrRbH2Cl4", "space_group": "I422", "property": "refractive index and optical absorption", "method": {"name": "r²SCAN+rVV10 by independent particles, moved to HSE06's gap, without excitons, local fields, phonons or spin–orbit coupling", "program": "dft", "known_error": "In our tests on 54 crystals with direct gaps over 1.2 eV, it missed the refractive index measured below the gap by 3% on average, while Abbe numbers were about a quarter too high, and absorption near the edge was often only half the measured."}, "notes": ["The onsets rest on HSE06's gap, which is too narrow in such halides, and leave out excitons, which lower a real edge and so take back part of that error. In our tests on five, that gap lay from 1.5 eV under the measured edge of absorption to 0.3 above it.", "The remaining notes are on the crystal's structure and ground state.", "Nearly all the compounds of Fr from which the hull is built are copies of like elements' compounds, so a missing competing phase is likelier than usual.", "The gap of a halide in r²SCAN+rVV10 is typically 25 to 35% too narrow, by our tests.", "With spin–orbit coupling a gap in r²SCAN+rVV10 is usually too narrow, so it needn't be nearer the real one than the gap without."], "caution": "Some of these results are doubtful; see the notes after them.", "structure": {"cell": {"a": 7.233, "c": 8.687}, "sites": [["Fr", "2a", 0, 0, 0], ["Rb", "2b", 0, 0, 0.5], ["H", "4d", 0, 0.5, 0.25], ["Cl", "8j", 0.1521, 0.6521, 0.25]], "relaxed_in": "r²SCAN+rVV10", "starting_structure": "a guess, made by putting other elements into another crystal's structure, with its cell estimated from like compounds, by learned potentials and a fit to DFT's volumes"}, "values": {"refractive_index_at_long_wavelengths": 1.62, "electronic_permittivity": 2.63, "refractive_index_at_589_nm": 1.64, "refractive_index_at_589_nm_by_polarisation": {"across c": 1.67, "along c": 1.58}, "birefringence_at_long_wavelengths": 0.085, "birefringence_at_589_nm": 0.091, "abbe_number": 48, "onset_of_direct_absorption_at_1_per_μm_eV": 6.6, "onset_above_band_gap_eV": 0.04, "onset_of_direct_absorption_at_10_per_μm_eV": 7.63, "direct_absorption_at_589_nm_per_μm": 0, "efficiency_of_an_ideal_solar_cell_0.5_μm_thick_by_direct_absorption_percent": 0.0}, "ground_state": {"method": "r²SCAN+rVV10", "program": "dft", "energy_above_hull_meV_per_atom": 12, "magnetic_order": "none"}, "notes_on_the_results": {"notes": ["Every transition is moved up by 0.73 eV, which makes the least direct gap 6.56 eV, as in HSE06. That is also its band gap.", "The transition across r²SCAN+rVV10's least direct gap, at Γ, is allowed: its Kane energy 2|p|²/m is 3.87 eV, as a mean over polarisations (5.8 across c and 0.00 along c). That is summed over the 2 transitions within about 0.03 eV of the lowest.", "Some polarisation reaches 1 per μm at 6.58 eV, and at 6.83 eV all of them do, a spread of 0.25 eV. By axis, it is first reached at 6.58 eV across c and 6.83 eV along c.", "Up to 14 eV, the mean ε₂, smoothed by 0.1 eV, has peaks of 5.9 at 8.8 eV and 2.9 at 12.8 eV.", "Spin–orbit coupling, which is left out, narrows the least direct gap by 0.13 eV, and may move the onsets by as much."]}, "run_times": {"this_property": ["HSE06 single point with band energies (8 atoms, 3×3×3 k-mesh, bands at 4 k-points): 18 s on 16 vCPUs (Intel Xeon).", "r²SCAN+rVV10 single point with independent-particle optics, 2 runs (8 atoms, 72 k-points): 15 s (1 k-point for the optics, 26 empty bands) and 95 s (45 empty bands, k·p interpolation between the k-points) on 4 vCPUs (AMD EPYC).", "Together these used 12 vCPU-minutes."]}}